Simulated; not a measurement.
{"formula": "VWB3", "space_group": "Cmcm", "property": "relaxed structure and formation energy", "method": {"name": "r²SCAN", "program": "dft", "known_error": "On alloys and other crystals with few anions or none in our tests, it missed measured formation enthalpies by 0.05 eV per atom and volumes by 1.5% on average. Its competing phases and elements may have used any of our builds. Put on one zero, their energies agreed within 0.13 meV per atom in nine of ten, but about one magnetic run in fifty ended in another state."}, "notes": ["A learned potential took the relaxation's first steps, and DFT finished it. No distortion of lower symmetry was looked for, except any that an order of spins or orbitals brings, so the crystal may be unstable against one.", "The values with spin–orbit coupling rest on a further run, with no atom moved. All the others leave it out.", "The hull is built from a list of measured and predicted phases of these elements, in the same method. Most of those were relaxed by a learned potential and then loosely by DFT, which in a few left the potential's cell as it was.", "In our tests the cohesive energies of 22 transition metals missed by 0.4 eV per atom on average, and a compound carries its elements' errors in proportion.", "The states at the Fermi level are averaged over about 0.1 eV.", "A label such as B1 counts that element's sites, in the structure's order.", "The formation energy is relative to bcc V, bcc W and α-rhombohedral B.", "Our list of phases has no other structure of this formula, so none was compared."], "structure": {"cell": {"a": 3.091, "b": 18.887, "c": 3.029}, "sites": [["V", "4c", 0, 0.0692, 0.25], ["W", "4c", 0, 0.7979, 0.25], ["B", "4c", 0, 0.3869, 0.25], ["B", "4c", 0, 0.4779, 0.25], ["B", "4c", 0, 0.6634, 0.25]], "relaxed_in": "r²SCAN", "before_relaxation": {"source": "a guess, made by putting other elements into a structure that a learned potential had relaxed, and scaling its cell", "space_group": "Cmcm", "cell": {"a": 3.099, "b": 18.961, "c": 3.021}, "sites": [["V", "4c", 0, 0.0688, 0.25], ["W", "4c", 0, 0.7985, 0.25], ["B", "4c", 0, 0.3865, 0.25], ["B", "4c", 0, 0.4775, 0.25], ["B", "4c", 0, 0.6629, 0.25]]}}, "values": {"formation_energy_eV_per_atom": -0.599, "energy_above_hull_meV_per_atom": 23, "cohesive_energy_eV_per_atom": 6.84, "band_gap_eV": 0.0, "states_at_fermi_level_per_eV_per_atom": 0.36, "unenhanced_sommerfeld_coefficient_mJ_per_K2_per_mol_of_atoms": 0.85, "density_g_per_cm3": 10.04, "volume_Å3_per_atom": 8.84, "magnetic_order": "none", "formation_energy_with_spin_orbit_eV_per_atom": -0.59, "band_gap_with_spin_orbit_eV": 0.0, "states_at_fermi_level_with_spin_orbit_per_eV_per_atom": 0.36, "dimensions_of_bonding": 3, "is_polar": false, "nearest_neighbours_Å": {"B–B": 1.72, "W–B": 2.28, "V–B": 2.31}, "neighbours": {"V": "12 B at 2.31 to 2.36 Å, 2 W at 2.93 Å and 6 V (2 at 3.02, 2 at 3.03 and 2 at 3.09 Å)", "W": "7 B (6 at 2.28 and 1 at 2.54 Å), 8 W (4 at 2.82, 2 at 3.03 and 2 at 3.09 Å) and 2 V at 2.93 Å", "B1": "3 B (1 at 1.72 and 2 at 1.79 Å), 2 W at 2.28 Å and 4 V at 2.32 Å", "B2": "3 B (1 at 1.72 and 2 at 1.73 Å) and 6 V (2 at 2.31 and 4 at 2.34 Å)", "B3": "2 B at 1.79 Å (116° apart), 5 W (4 at 2.28 and 1 at 2.54 Å) and 2 V at 2.36 Å"}, "lowest_mixture_of_other_formulas": [{"formula": "VWB2", "space_group": "Amm2", "share_of_atoms": 0.4, "formation_energy_eV_per_atom": -0.699, "structure_is_by_analogy": true}, {"formula": "VB2", "space_group": "P6/mmm", "share_of_atoms": 0.3, "formation_energy_eV_per_atom": -0.774, "structure_is_from": "the Materials Project"}, {"formula": "WB2", "space_group": "P6_3/mmc", "share_of_atoms": 0.3, "formation_energy_eV_per_atom": -0.367, "structure_is_from": "our own calculations"}], "energy_above_that_mixture_meV_per_atom": 23}, "notes_on_the_results": {"notes": ["No lower state came from starting with parallel or opposed spins."]}, "run_times": {"relaxation_and_ground_state": ["The learned potential PET-OMat, first guess at the structure, which DFT may not use (10 atoms): 12 s on 4 vCPUs (AMD EPYC).", "r²SCAN single point, 9 runs (10 atoms): from 9 s (384 k-points, light settings) to 24 s (384 k-points, spin-polarised, light settings) on 4 vCPUs (AMD EPYC), summing to 2.0 min.", "r²SCAN single point, 4 runs (20 atoms, spin-polarised, light settings): from 10 s (196 k-points) to 18 s (240 k-points) on 16 vCPUs (AMD EPYC), summing to 54 s.", "r²SCAN relaxation, 2 runs (10 atoms): 8 s (384 k-points, 5 steps) and 13 s (1,040 k-points, 4 steps) on 16 vCPUs (AMD EPYC).", "r²SCAN single point with band energies (10 atoms, 640 k-points, bands at 414 k-points): 10 s on 16 vCPUs (AMD EPYC).", "r²SCAN single point with density of states (10 atoms, 196 k-points, 1,568-point k-mesh for the density of states): 9 s on 16 vCPUs (AMD EPYC).", "r²SCAN+SOC single point with density of states (10 atoms, 196 k-points, 1,568-point k-mesh for the density of states): 21 s on 16 vCPUs (AMD EPYC).", "Together these used 40 vCPU-minutes."]}}